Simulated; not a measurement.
{"formula": "MgNb2O6", "space_group": "C2/m", "property": "spin–orbit splittings at the band edges", "method": {"name": "r²SCAN with spin–orbit coupling", "program": "dft", "known_error": "In our tests on 11 semiconductors with no atom heavier than tellurium, r²SCAN's split-off energies were typically 5% under the measured ones (in Carrier and Wei, arXiv:cond-mat/0403409), while its gaps are usually too narrow, and its spin splittings have had only one test against measurement (Sakano et al., arXiv:1205.3005)."}, "notes": ["The bands, and so the gap, were made self-consistent with spin–orbit coupling, with no atom moved.", "The crystal has an inversion, which with time reversal keeps every level twofold, so no band's spins are split.", "Coordinates of k are in the reciprocal axes of the conventional cell.", "The remaining notes are on the crystal's structure and ground state.", "In a wide-gap oxide of Ti, V, Nb, Ta, Mo or W, the gap in r²SCAN is typically 0 to 15% below the measured edge of absorption, by our tests."], "values": {"r²SCAN_gap_without_the_coupling_eV": 4.39, "r²SCAN_gap_with_the_coupling_eV": 4.39, "valence_top_at": "near k = (0.65, 0.4, 0.19)", "conduction_bottom_at": "near k = (0.59, 0.36, 0.32)", "valence_spin_splitting_meV": 0, "valence_spin_splitting_coefficient_α_eV_Å": 0, "conduction_spin_splitting_meV": 0, "conduction_spin_splitting_coefficient_α_eV_Å": 0}, "measured": ["Measured on MgNb2O6 (Pbcn): optical gap 4.2 eV (single crystal, 15 K, optical absorption edge)."], "structure": {"cell": {"a": 9.84, "b": 3.745, "c": 6.686, "beta": 115.1}, "sites": [["Mg", "2a", 0, 0, 0], ["Nb", "4i", 0.1821, 0, 0.6464], ["O", "4i", 0.0164, 0, 0.7088], ["O", "4i", 0.3037, 0, 0.4318], ["O", "4i", 0.348, 0, 0.9039]], "relaxed_in": "r²SCAN", "starting_structure": "a calculated one from the Alexandria database"}, "ground_state": {"method": "r²SCAN", "program": "dft", "energy_above_hull_meV_per_atom": 73, "magnetic_order": "none"}, "notes_on_the_results": {"notes": ["Without the coupling, neither edge is a threefold level that lies clear of the other bands, so no split-off energy is given.", "The remaining notes are on the crystal's structure and ground state.", "The crystal lies 73 meV per atom above another structure of this formula, a measured one (COD 9012222) in space group Pbcn."]}, "run_times": {"this_property": ["r²SCAN+SOC single point with band energies (9 atoms, 100 k-points, with a search for the band edges over many further k-points): 9 s on 16 vCPUs (AMD EPYC)."]}}